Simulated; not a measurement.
{"formula": "Na", "space_group": "Im-3m", "property": "relaxed structure and ground state", "method": {"name": "r²SCAN+D3", "program": "dft", "in_general": "The crystal is relaxed with density functional theory in a plane-wave PAW code, using r²SCAN+D3, with spin. That is r²SCAN, a meta-GGA functional, with the D3(BJ) correction for dispersion forces. DFT starts from a learned potential's guess (PET-MAD or PET-OMat) where that lies near the starting structure, and from the starting structure too where the guess goes far. A few collinear magnetic orders are tried wherever a moment survives, and the relaxation keeps the starting symmetry unless such an order lowers it. All this is at 0 K, for perfectly ordered crystals, without zero-point energy, spin–orbit coupling or a Hubbard U. D3 adds an attraction between pairs of atoms, whose strength goes by their elements and their numbers of neighbours. It is used with Becke–Johnson damping and without its three-body term. D4 has one, but its pair terms differ too, since they depend on charges and have other fitted numbers. In the binding between layers, chains or molecules, that difference outweighed the triples in about half of 38 crystals that we compared. For some elements the pairs' strength can change abruptly with the number of neighbours, which put steps of up to 75 meV per atom in the energies of their measured crystals as we scaled the cells. Such steps turned up with Cr, Mn, Fe, Co, Ni, Ge, Mo, Tc, Ru, Pd, In, Sn, W, Re, Tl and Pb, though seldom with some of them."}, "structure": {"cell": {"a": 4.166}, "sites": [["Na", "2a", 0, 0, 0]], "relaxed_in": "r²SCAN+D3", "starting_structure": "a measured one from the Crystallography Open Database", "before_relaxation": {"space_group": "Im-3m", "cell": {"a": 4.235}, "sites": [["Na", "2a", 0, 0, 0]]}}, "values": {"volume_Å3_per_atom": 36.15, "density_g_per_cm3": 1.06, "formation_energy_eV_per_atom": 0.0, "band_gap_eV": 0.0, "magnetic_order": "none"}, "measured": ["Measured at 78 K: a = 4.235 Å (Barrett, Acta Crystallographica, 1956; COD 9011002). The relaxed volume is 4.8% smaller."], "notes_on_the_results": {"notes": ["Relaxed Na: space group Im-3m, 1 atom in the primitive cell, 36.15 Å³ per atom, 1.06 g/cm³", "Neighbours: Na has 14 Na (8 at 3.61 and 6 at 4.17 Å).", "Formation energy: 0.000 eV per atom, from bcc Na (space group Im-3m).", "Magnetism: no moments survive from a start with parallel spins. The first, coarse run had moments, which died in the relaxation.", "Band gap (r²SCAN+D3): none, so it is a metal. The density of states at the Fermi level, averaged over about 0.1 eV, is 0.44 per eV per atom."]}, "run_times": {"this_calculation": ["r²SCAN+D3 single point (1 atom, 6×6×6 k-mesh, spin-polarised): 3 s on 4 vCPUs (Intel Xeon).", "r²SCAN+D3 relaxation, 3 runs (1 atom): from 3 s (18×18×18 k-mesh, 2 steps) to 19 s (14×14×14 k-mesh, spin-polarised, 7 steps) on 4 vCPUs (AMD EPYC), summing to 33 s.", "r²SCAN+D3 single point with band energies (1 atom, 11×11×11 k-mesh, bands at 198 k-points): 1 s on 4 vCPUs (AMD EPYC).", "s-dftd3, D3 dispersion energies at several volumes (1 atom): 2 s on 4 vCPUs (AMD EPYC).", "Together these used 2.6 vCPU-minutes."]}}